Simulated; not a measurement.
{"material": "amorphous SiO₂/largely crystalline HfO₂ with an oxide layer of 50% Al and 50% Tm", "family": "dipole layers between amorphous silica and largely crystalline hafnia", "design": {"dopant": "Tm", "codopant": "Al", "share": 50}, "added_cations_1e14_per_cm2": {"Al": 3.63, "Tm": 3.63}, "method": "Learned potentials made this structure. NEP89 quenched the two films, and PET-MAD relaxed them, and then, with every mass set to 25 u, melted the middle of the stack at 5000 K, held it at 3200 K for 4.5 ps, cooled it to 1400 K in 9 ps and then to 100 K, and relaxed it. r²SCAN in our DFT code at 500 eV (PAW, Γ point, dipole correction) then relaxed it for up to 12 steps, towards 0.12 eV/Å. Atoms tagged 0 stayed where the potentials put them, and those tagged 2 moved as one body. The undoped stacks' and crystalline oxides' values were calculated beforehand in our DFT code, with the same PAW files. A threshold shift is the vacuum step of a blank, which is the same stack with a layer of HfO₂, less this stack's. The learned potential is poor for open 4f shells, so it melted Lu in place of Tm, and only the DFT relaxation tells the two apart. There Tm is trivalent, with its 4f electrons held in the core, so their levels are left out of the gap.", "check_against_measurements": "This method missed its check: for six elements, differences between mean shifts were 0.32 V off, where 0.25 was allowed and predicting no change gives 0.44. That supports a large change's direction, and not its size. The other quantities are unchecked. Measured with Al alone, in other stacks: +40 mV for each 10¹⁴/cm² (Suarez-Segovia et al., IEEE Electron Device Letters), and +0.12 V for 0.56 nm of its oxide (Zheng et al., IEEE Transactions on Electron Devices, 2022). No measured shift was compared for Tm.", "limits": "There is no silicon channel, gate metal or fixed charge, and the layer was put at the interface by hand. The potentials have no explicit long-range electrostatics. PET-MAD's energies favour large dipoles more than r²SCAN's do, so it probably exaggerates differences between layers. The slab's free faces can set its gap. The melt's height is fixed by an assumed volume for each oxide, which the added thickness mostly repeats.", "note": "This is one small glass. Its step scatters from glass to glass by 0.6 to 1.2 V, depending on the layer, so only the mean of many is a prediction. A state's shares are as our DFT code divides it among the atoms, and another division would give other shares.", "caution": "Some of these results are doubtful; see the notes after them.", "zero_of_the_shifts": "The blank only adds HfO₂ to HfO₂, which should shift nothing, yet its vacuum step lies 0.26 ± 0.05 V from that of the stack with no layer, for an unknown cause. So the zero of these shifts is unsure by about that much, and those from the blank were mostly more negative than the measured ones. This layer's mean shift is negative from the blank and positive from the stack with no layer, so the calculation doesn't show which way it moves a threshold.", "threshold_shift_of_all_cells_V": {"mean": -0.088, "standard_error": 0.086, "cells": 127, "mean_from_the_stack_with_no_layer": 0.173}, "r2SCAN": {"vacuum_step_hafnia_less_silica_eV": -1.756, "slab_gap_eV": 4.086, "highest_filled_state_shares": {"Si": 0.0, "O": 0.95, "Hf": 0.03, "Tm": 0.01, "Al": 0.01}, "lowest_empty_state_shares": {"Si": 0.0, "O": 0.42, "Hf": 0.58, "Tm": 0.0, "Al": 0.0}, "threshold_shift_V": 0.248, "largest_force_left_eV_per_angstrom": 0.082, "dopants": {"Al": {"effective_coordination_number": 4.02, "oxygen_bond_angstrom": 1.783, "share_of_its_oxygens_on_Si": 0.54, "share_of_its_oxygens_on_Hf": 0.54}, "Tm": {"effective_coordination_number": 5.43, "oxygen_bond_angstrom": 2.238, "share_of_its_oxygens_on_Si": 0.32, "share_of_its_oxygens_on_Hf": 0.74}}, "Si_O_Si_bridges": 41, "oxygens_on_one_Si": 14, "O_O_bonds": 0}, "structure_from_the_learned_potentials": {"cell_angstrom": [10.5, 10.5, 29.0], "elements": "Si O O O O O O Si O Si O O Si O Si Si O O O O O O O Si O Si Si Si O Si O O Si O Si O O O Si Si O O O O O O Si Si O O O O O O Si Si O O O O O Si Si O O O O Si O Si O Si O Hf Hf O Hf Hf Hf O O Hf Hf O O Hf Hf O Hf O O O O O O O Hf O Hf Hf O O O Hf O O O O O O Hf O O Hf O O O Hf O O O Hf O O O Hf O Hf O O O O O O O Hf Hf O Hf Hf O O O O Tm Tm O O O Al Al O O Tm Al O O O Tm O O Al O O", "tags": "00010101010100010110011010101001110000010110100111100011001011001011111012222121222122121121212221111221221122111111122222211221112121211221211111111111111111111111", "positions_angstrom": [[4.192, 7.309, 6.412], [10.113, 2.678, 7.088], [5.676, 0.878, 5.29], [4.407, 3.491, 14.697], [7.445, 2.252, 6.795], [2.115, 6.732, 10.903], [2.158, 2.069, 6.566], [2.095, 9.833, 12.702], [2.629, 6.923, 6.184], [1.146, 1.903, 13.703], [1.363, 6.406, 8.512], [3.071, 4.286, 10.954], [7.486, 5.762, 8.746], [6.693, 7.176, 8.633], [5.198, 10.013, 6.109], [8.267, 0.334, 9.94], [8.448, 8.192, 6.545], [7.812, 5.412, 10.298], [8.976, 6.857, 15.046], [10.499, 6.681, 6.145], [5.989, 3.708, 5.422], [4.396, 1.313, 10.975], [9.925, 7.012, 10.532], [3.377, 1.341, 7.362], [0.531, 9.415, 12.798], [1.363, 6.176, 6.885], [9.739, 10.419, 12.605], [5.959, 2.256, 6.172], [5.573, 9.974, 12.624], [1.162, 3.162, 7.248], [6.44, 9.789, 7.13], [9.204, 5.675, 12.662], [0.773, 6.246, 10.051], [9.385, 10.49, 11.032], [8.837, 1.728, 7.393], [5.156, 6.067, 6.052], [8.263, 9.516, 8.948], [6.666, 4.734, 7.792], [5.213, 7.354, 9.25], [1.714, 3.579, 10.378], [4.788, 8.552, 5.506], [5.9, 1.992, 12.971], [4.645, 5.925, 9.839], [4.737, 2.256, 7.272], [6.905, 0.729, 10.727], [1.644, 3.34, 8.804], [6.424, 5.077, 6.198], [5.709, 0.861, 11.818], [8.573, 9.864, 13.528], [0.665, 1.93, 15.289], [1.793, 2.088, 10.996], [8.926, 6.031, 8.063], [8.643, 1.626, 9.0], [3.774, 10.405, 6.778], [5.835, 2.718, 14.407], [8.599, 6.419, 11.352], [4.245, 7.67, 8.009], [7.83, 5.786, 5.698], [5.125, 8.323, 10.509], [1.404, 4.589, 6.562], [0.96, 6.519, 13.861], [9.957, 5.958, 14.073], [8.938, 6.659, 6.552], [8.978, 0.225, 6.78], [10.294, 1.434, 12.948], [2.813, 1.052, 8.859], [0.542, 4.696, 10.561], [2.903, 0.987, 10.465], [2.458, 10.087, 11.136], [3.51, 5.834, 10.967], [4.044, 6.373, 12.427], [8.029, 9.513, 7.338], [5.697, 1.738, 15.76], [9.623, 1.505, 23.283], [4.375, 9.338, 22.182], [0.876, 7.899, 23.707], [6.124, 1.503, 23.284], [9.466, 2.922, 19.179], [9.623, 6.754, 23.282], [4.358, 9.012, 19.932], [2.625, 8.222, 21.89], [7.873, 9.341, 22.186], [2.624, 6.751, 23.279], [4.575, 4.472, 20.113], [0.87, 5.458, 23.649], [0.874, 4.088, 22.181], [10.194, 6.192, 19.105], [7.869, 5.461, 23.656], [2.716, 8.773, 18.853], [1.196, 9.516, 20.051], [7.875, 2.653, 23.71], [7.603, 3.513, 20.095], [6.124, 2.974, 21.894], [3.245, 7.906, 17.024], [7.875, 7.902, 23.71], [4.373, 7.899, 23.708], [7.872, 4.091, 22.184], [10.012, 4.523, 14.914], [5.673, 8.053, 12.459], [6.104, 1.806, 19.997], [7.895, 9.305, 20.065], [2.624, 2.971, 21.889], [4.372, 2.65, 23.708], [6.274, 8.857, 19.05], [7.869, 0.212, 23.658], [9.612, 0.252, 21.699], [6.088, 7.776, 14.495], [2.192, 4.052, 16.011], [0.876, 2.65, 23.707], [2.619, 0.247, 21.697], [2.723, 4.825, 19.552], [8.41, 1.212, 19.001], [5.805, 6.91, 18.867], [2.382, 1.261, 19.754], [2.646, 2.988, 18.675], [9.835, 8.032, 18.891], [6.681, 8.676, 17.053], [0.874, 9.338, 22.182], [9.622, 8.226, 21.894], [6.119, 0.25, 21.698], [0.87, 0.208, 23.651], [4.374, 4.088, 22.181], [2.62, 5.497, 21.697], [0.077, 10.254, 17.572], [8.542, 0.521, 16.085], [6.124, 6.751, 23.283], [6.118, 5.5, 21.696], [6.394, 4.995, 18.92], [2.869, 0.14, 18.234], [1.909, 6.694, 18.95], [4.374, 0.208, 23.654], [10.482, 2.623, 17.443], [6.125, 8.224, 21.895], [4.268, 1.697, 20.362], [9.611, 5.501, 21.697], [7.159, 1.458, 17.142], [9.804, 10.059, 19.363], [9.623, 2.975, 21.894], [2.624, 1.502, 23.281], [2.238, 6.135, 16.776], [4.373, 5.457, 23.652], [5.742, 2.958, 18.306], [7.064, 3.705, 14.561], [0.366, 1.57, 19.816], [7.935, 8.79, 15.168], [4.044, 3.051, 17.022], [8.452, 5.404, 18.68], [1.788, 3.367, 13.433], [6.044, 0.364, 18.532], [10.197, 1.057, 16.53], [0.485, 3.69, 16.153], [7.481, 7.473, 11.868], [2.278, 0.728, 13.54], [8.021, 4.81, 15.97], [2.61, 6.983, 13.461], [0.388, 5.414, 17.269], [3.667, 5.183, 17.709], [3.23, 6.044, 14.87], [5.298, 7.162, 16.428], [3.003, 8.649, 13.321], [0.67, 4.382, 19.985], [2.909, 4.27, 14.404], [6.206, 5.311, 16.892], [8.131, 3.176, 17.304]]}, "structure_after_r2SCAN": {"cell_angstrom": [10.5, 10.5, 29.0], "elements": "Si O O O O O O Si O Si O O Si O Si Si O O O O O O O Si O Si Si Si O Si O O Si O Si O O O Si Si O O O O O O Si Si O O O O O O Si Si O O O O O Si Si O O O O Si O Si O Si O Hf Hf O Hf Hf Hf O O Hf Hf O O Hf Hf O Hf O O O O O O O Hf O Hf Hf O O O Hf O O O O O O Hf O O Hf O O O Hf O O O Hf O O O Hf O Hf O O O O O O O Hf Hf O Hf Hf O O O O Tm Tm O O O Al Al O O Tm Al O O O Tm O O Al O O", "tags": "00010101010100010110011010101001110000010110100111100011001011001011111012222121222122121121212221111221221122111111122222211221112121211221211111111111111111111111", "positions_angstrom": [[4.192, 7.309, 6.412], [10.113, 2.678, 7.088], [5.676, 0.878, 5.29], [4.597, 3.565, 14.552], [7.445, 2.252, 6.795], [2.155, 6.711, 10.903], [2.158, 2.069, 6.566], [2.19, 9.803, 12.638], [2.629, 6.923, 6.184], [1.269, 1.886, 13.588], [1.363, 6.406, 8.512], [3.114, 4.262, 10.901], [7.486, 5.762, 8.746], [6.693, 7.176, 8.633], [5.198, 10.013, 6.109], [8.319, 0.322, 9.931], [8.448, 8.192, 6.545], [7.828, 5.407, 10.294], [9.09, 6.8, 15.002], [10.499, 6.681, 6.145], [5.989, 3.708, 5.422], [4.45, 1.308, 10.979], [9.952, 7.014, 10.518], [3.377, 1.341, 7.362], [0.627, 9.396, 12.762], [1.363, 6.176, 6.885], [9.837, 10.4, 12.534], [5.959, 2.256, 6.172], [5.619, 9.994, 12.646], [1.162, 3.162, 7.248], [6.44, 9.789, 7.13], [9.269, 5.654, 12.615], [0.8, 6.238, 10.054], [9.493, 10.478, 10.962], [8.837, 1.728, 7.393], [5.156, 6.067, 6.052], [8.263, 9.516, 8.948], [6.666, 4.734, 7.792], [5.213, 7.354, 9.25], [1.74, 3.566, 10.373], [4.788, 8.552, 5.506], [6.081, 2.047, 12.881], [4.67, 5.908, 9.799], [4.737, 2.256, 7.272], [6.964, 0.679, 10.726], [1.644, 3.34, 8.804], [6.424, 5.077, 6.198], [5.781, 0.866, 11.807], [8.656, 9.841, 13.435], [0.794, 1.892, 15.17], [1.843, 2.075, 10.996], [8.926, 6.031, 8.063], [8.643, 1.626, 9.0], [3.774, 10.405, 6.778], [6.063, 2.839, 14.276], [8.626, 6.416, 11.332], [4.245, 7.67, 8.009], [7.83, 5.786, 5.698], [5.121, 8.316, 10.514], [1.404, 4.589, 6.562], [1.047, 6.489, 13.836], [10.049, 5.89, 14.01], [8.938, 6.659, 6.552], [8.978, 0.225, 6.78], [10.402, 1.412, 12.866], [2.813, 1.052, 8.859], [0.578, 4.689, 10.58], [2.958, 0.983, 10.456], [2.526, 10.056, 11.072], [3.549, 5.806, 10.933], [4.106, 6.32, 12.387], [8.029, 9.513, 7.338], [5.981, 1.868, 15.636], [9.86, 1.366, 23.122], [4.612, 9.199, 22.02], [1.114, 7.76, 23.545], [6.361, 1.364, 23.122], [9.787, 2.749, 19.102], [9.86, 6.615, 23.12], [4.585, 8.894, 19.811], [2.862, 8.082, 21.728], [8.11, 9.202, 22.024], [2.862, 6.612, 23.118], [4.755, 4.404, 19.952], [1.108, 5.319, 23.487], [1.111, 3.948, 22.019], [10.288, 6.105, 19.036], [8.106, 5.322, 23.494], [2.89, 8.656, 18.787], [1.33, 9.274, 19.942], [8.112, 2.514, 23.548], [7.918, 3.471, 19.966], [6.362, 2.834, 21.732], [3.31, 7.861, 16.934], [8.113, 7.763, 23.548], [4.611, 7.76, 23.546], [8.11, 3.952, 22.022], [10.131, 4.466, 14.851], [5.699, 8.062, 12.447], [6.396, 1.656, 19.862], [8.105, 9.163, 19.909], [2.862, 2.832, 21.727], [4.609, 2.511, 23.546], [6.469, 8.747, 18.898], [8.107, 0.072, 23.496], [9.849, 0.113, 21.537], [6.146, 7.701, 14.438], [2.327, 4.054, 15.915], [1.114, 2.51, 23.546], [2.857, 0.108, 21.536], [2.896, 4.775, 19.387], [8.645, 1.108, 18.91], [5.928, 6.805, 18.711], [2.696, 1.264, 19.578], [2.975, 2.952, 18.489], [9.984, 7.913, 18.661], [6.804, 8.504, 16.923], [1.112, 9.198, 22.02], [9.86, 8.086, 21.732], [6.357, 0.111, 21.536], [1.108, 0.069, 23.489], [4.611, 3.949, 22.019], [2.858, 5.358, 21.535], [0.312, 10.139, 17.436], [8.744, 0.414, 16.011], [6.362, 6.612, 23.121], [6.355, 5.361, 21.534], [6.566, 4.92, 18.914], [3.068, 0.005, 18.18], [1.972, 6.612, 18.856], [4.612, 0.069, 23.492], [10.784, 2.471, 17.379], [6.362, 8.085, 21.733], [4.557, 1.605, 20.26], [9.849, 5.362, 21.535], [7.394, 1.434, 17.014], [10.019, 9.912, 19.203], [9.861, 2.836, 21.732], [2.862, 1.363, 23.119], [2.237, 6.129, 16.648], [4.611, 5.318, 23.491], [6.055, 2.844, 18.253], [7.248, 3.875, 14.448], [0.662, 1.409, 19.726], [8.018, 8.714, 15.063], [4.472, 3.309, 16.858], [8.509, 5.474, 18.454], [1.918, 3.353, 13.355], [6.302, 0.248, 18.375], [10.415, 0.954, 16.419], [0.631, 3.593, 16.064], [7.517, 7.474, 11.857], [2.401, 0.706, 13.454], [8.202, 4.855, 16.03], [2.686, 6.96, 13.393], [0.45, 5.284, 17.206], [3.752, 5.289, 17.574], [3.344, 6.044, 14.808], [5.324, 7.002, 16.365], [3.108, 8.619, 13.246], [0.888, 4.23, 19.846], [3.047, 4.259, 14.312], [6.182, 5.021, 16.844], [8.455, 3.092, 17.161]]}, "notes_on_the_results": {"known_limit": "Where our DFT code holds a lanthanide's 4f shell in the core, it uses pslibrary's PAW files with an added f projector. That projector was set by agreement with VASP, so a repeat in VASP isn't wholly independent. "}, "run_times": ["melt and quench of 2 cells with the learned potential PET-MAD, 64 runs (164 atoms): 3,037 to 5,929 s each on 4 vCPUs (AMD EPYC, Intel Xeon).", "r²SCAN relaxation in our DFT code, 127 runs (164 atoms): 94 to 840 s each on 16 vCPUs (AMD EPYC, Intel Xeon).", "HSE06 single point in our DFT code, 4 runs (164 atoms): 530 to 1,198 s each on 16 vCPUs (AMD EPYC, Intel Xeon)."]}